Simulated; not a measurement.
{"property": "capture of carriers at a defect's level", "host": "bixbyite In₂O₃", "formula": "In2O3", "space_group": "Ia-3", "defect": "a vacancy of In next to a vacancy of O", "symbol": "v_In–v_O", "level": "(+3/+2)", "lies_on": "site 2 of In's 2 kinds (6 O at a mean 2.19 Å in the crystal)", "series": ["Capture at the levels of v_In–v_O in bixbyite In₂O₃", "Capture at the (+3/+2) level of v_In in bixbyite In₂O₃, alone and with a neighbouring defect", "Capture at the (+3/+2) level of v_O in bixbyite In₂O₃, alone and with a neighbouring defect"], "method": "Every value is calculated by DFT, and not measured, in our plane-wave PAW DFT code. Each is under its method's name: the screened hybrid HSE06; DD-r²SCAN, which is r²SCAN with a share of 1/ε∞ = 0.232 of unscreened exact exchange; the middle-range hybrid HISS; or plain r²SCAN, whose gap is too narrow. The cell has 160 sites, on r²SCAN's lattice, with one mean-value k-point and smooth cutoffs centred on 510 eV (HSE06 and HISS) and 540 eV (DD-r²SCAN and r²SCAN). Each charge's start came from a search of many sites, shapes and spins in r²SCAN and HSE06, on an earlier build. HSE06 relaxed those starts. To find two states that a downhill path joins, one charge's structure is then given the other charge and relaxed. Each method relaxed both states at those spins, and followed each along the line through the minima, with closed shells kept unpolarised. Lower electronic states were searched for at both minima's structures, and not at the other points. The points take a looser SCF tolerance than the default, which moved a test's energy by under 0.2 meV. Where the carrier leaves its orbital on the defect, the difference of the two curves is extended as a straight line. Levels have Kumagai and Oba's correction (Phys. Rev. B 89, 195205), and count from that method's own band edges. The ions beyond the cell are added, as a second vibration that a point charge displaces, to the relaxation energies, Huang–Rhys factors, light, barriers and cross-sections. Cross-sections follow Alkauskas, Yan and Van de Walle (Phys. Rev. B 90, 075202), on each method's anharmonic curves. All take HSE06's electron–phonon coupling with the bands within 26 meV of the edge, uncorrected for the cell's charge, and a point charge's Sommerfeld factor at HSE06's harmonic mean mass. That analysis is by our own code. There is no spin–orbit coupling, dispersion term, vibrational entropy or narrowing of the gap by vibrations.", "lab_check": {"result": "This kind missed most of the marks that were set before it was compared with measurements. Only its levels passed. The figures are HSE06's, mostly for Si, Ge and GaN, and no gate oxide or silicon nitride was checked.", "levels": "Passed in HSE06 and DD-r²SCAN, and missed in the other two. 55 of 57 were found, and missed by 0.13 eV on average (10% of the gap), and by up to 0.67. DD-r²SCAN's missed by 0.13, HISS's by 0.18 and r²SCAN's by 0.28. Differences within a host missed by 0.14 eV, which is 90% of their mean size, though those over 0.2 eV had the right sign in 93% of pairs. The only three in oxides (Ga₂O₃ and ZnO) were all about 0.4 eV too shallow (34 to 71% of their depth). HSE06's gaps of GaN and AlN are 8% too narrow, and the other hybrids' 5 to 16% too wide. Oxides' gaps may be further off.", "relaxation_energies": "Missed. 20 were too large by 0.17 eV on average (53% of the measured mean), as an offset and not a factor, and the other hybrids' were larger still. In GaN about 0.07 eV of that comes from how the measured ones are defined. Changes within a host were good to 28%, and those over 0.1 eV had the right sign in 96% of pairs. Ten phonon energies were 37% too low, largely as they leave out the ions beyond the cell.", "light": "Missed. All 16 energies were too low, by 0.45 eV on average (17%; DD-r²SCAN's missed by 12% and HISS's by 11%) and by up to 1.3 in ZnO, though changes over 0.2 eV within a host all had the right sign. Ten widths in GaN were within 11% on average, but their order was unreliable.", "cross_sections": "Missed badly. 30 of 44 got a value. The 16 that release under three times their relaxation energy were off by a median factor of 10, and by up to 10⁵. The other 14 were off by a median factor of about 6,000, and by up to 10¹⁰ or more, nearly all too low, as were all 7 at attractive centres.", "barriers": "Missed. The cross-sections' own had a value for only 11, which missed by 0.02 eV on average, or as much as their size. Of the 16 classical barriers on the curves, 8 were under 0.1 eV, and the rest were 0.12 to 2.3 eV. So a high barrier or a small cross-section here doesn't show that the real capture is slow."}, "known_error": "A random sample, of 69 levels of 25 defects, was repeated in HSE06 in a cell about twice as large, at one k-point. In gaps over 2 eV the levels moved by 0.3% of the gap on average, the relaxation energies by 1.5% of their mean and the barriers by 5% of theirs. In narrower gaps those were 1.3%, 7% and 27%, the last mostly in a few cases. Cross-sections typically moved under twofold, but at worst by over 10⁵ (in Ge). By the later, fuller set of those repeats, about one in nine distances between the minima, and one in seven Huang–Rhys factors, moved by 10% or more. Searching 26 crossings in all coordinates changed their barriers by about 20% of their mean, and lowered 5 by over 0.1 eV. In a small cell, VASP's HSE06 repeated 172 sums of the two relaxation energies to 0.3% of their mean in the wider gaps, and to 0.5% in the narrower. In one more it ended in another electronic state, and was 55% higher. A barrier that rests on an extended curve is rough. Searching 61 defects again, with three times the random moves, found a lower state at 7 of their 183 stable charges (4%).", "definitions": "Q is the mass-weighted distance along the straight line from the higher charge's minimum (x = 0) to the lower's (x = 1). A charge's relaxation energy is its energy at the other's structure above its own minimum. Its phonon energy is from the cell's curvature along Q about that minimum, and its Huang–Rhys factor counts the phonons in its relaxation. A barrier on the curves is the least classical energy at which the two states meet, with the carrier at its band's edge. Tunnelling or a crossing off the line can make a real activation energy far lower, and a repulsive centre's field adds to it. Marcus's is (released − λ)²/4λ, for the mean relaxation energy λ, where the two are within twofold. A capture is inverted if it releases more than the final charge's relaxation energy. Light's energies are vertical ones, between the level and that band's edge. They're given where they lie in the gap and both charges keep the carrier on the defect, and don't show that it glows. A width is at half height, for a Gaussian. It takes one vibration along the line for all those in the cell, and so is narrower than they would give wherever soft and stiff ones both take part. A cross-section is for direct capture by many phonons alone, into one final structure, and is the coefficient over √(3kT/m), with the density-of-states mass. It leaves out capture through excited or hydrogen-like states, other vibrations, Auger capture and light, so a real one can be far larger. The carrier is taken to be in its band, though many oxides trap holes by themselves. A host's atom between the sites, with an empty site beside it, has sometimes just swung aside by about 1 Å, with its bonds whole. A small v is a vacancy.", "notes_with_values_in_HSE06_unless_they_name_another_method": ["In this host HSE06 traps a hole with no defect, about 0.12 eV from its band's edge. So a defect binds one only by as much as its level is deeper than that.", "Some of these results are doubtful; see the notes after them."], "band_gap_eV": {"HSE06": 2.6, "DD-r²SCAN": 3.52, "HISS": 3.55, "r²SCAN": 1.67}, "level_above_valence_band_eV": {"HSE06": 0.33, "DD-r²SCAN": 0.9, "HISS": 0.87, "r²SCAN": -0.3}, "distance_between_the_minima_u½Å": {"HSE06": 2.9, "DD-r²SCAN": 2.98, "HISS": 3.07, "r²SCAN": 2.17}, "longest_move_of_an_atom_Å": {"HSE06": 0.16, "DD-r²SCAN": 0.17, "HISS": 0.17, "r²SCAN": 0.11}, "part_of_each_relaxation_energy_from_ions_beyond_the_cell_eV": 0.22, "states": [{"charge": 3, "net_spin_μB": 2, "structure_in_HSE06": "A 6-fold site of In is empty. A 4-fold site of O is empty. The two empty sites are 2.21 Å apart. Of the host's other atoms, these have drawn together: O–O from 2.96 to 1.30 Å. Of the host's other atoms, these have drawn apart: In–O from 2.23 to 3.15 Å and In–O from 2.23 to 3.15 Å.", "relaxation_is_a_rough_one_from_an_extended_curve_in": "r²SCAN", "relaxation_energy_eV": {"HSE06": 0.89, "DD-r²SCAN": 1.06, "HISS": 1.19, "r²SCAN": 0.51}, "phonon_energy_meV": {"HSE06": 27, "DD-r²SCAN": 28, "HISS": 29, "r²SCAN": 23}, "Huang_Rhys_factor": {"HSE06": 28.0, "DD-r²SCAN": 33.0, "HISS": 37.0, "r²SCAN": 16.0}}, {"charge": 2, "net_spin_μB": 1, "structure_in_HSE06": "A 6-fold site of In is empty. A 4-fold site of O is empty. The two empty sites are 2.21 Å apart. Of the host's other atoms, these have drawn together: O–O from 2.96 to 1.30 Å. Of the host's other atoms, these have drawn apart: In–O from 2.23 to 3.15 Å and In–O from 2.23 to 3.17 Å.", "relaxation_energy_eV": {"HSE06": 1.09, "DD-r²SCAN": 1.16, "HISS": 1.25, "r²SCAN": 0.73}, "phonon_energy_meV": {"HSE06": 31, "DD-r²SCAN": 31, "HISS": 32, "r²SCAN": 31}, "Huang_Rhys_factor": {"HSE06": 31.0, "DD-r²SCAN": 33.0, "HISS": 35.0, "r²SCAN": 19.0}}], "electron_capture": {"reaction": "v_In–v_O(+3) + e⁻ → v_In–v_O(+2)", "centre": "attractive", "energy_released_eV": {"HSE06": 2.28, "DD-r²SCAN": 2.62, "HISS": 2.68, "r²SCAN": 1.96}, "barrier_rests_on_an_extended_curve_in": "HSE06 and r²SCAN", "Marcus's_barrier_eV": {"HSE06": 0.42, "DD-r²SCAN": 0.51, "HISS": 0.44, "r²SCAN": 0.73}, "emitted_light_eV": {"HSE06": 1.19, "DD-r²SCAN": 1.46, "HISS": 1.43, "r²SCAN": 1.23}, "its_width_at_0_K_eV": {"HSE06": 0.47, "DD-r²SCAN": 0.48, "HISS": 0.5, "r²SCAN": 0.43}, "doubts_on_the_cross_section": "An attractive centre often captures much faster through its hydrogen-like states.", "direct_multiphonon_cross_section_at_300_K_cm²": {"HSE06": 2.4e-18, "DD-r²SCAN": 6.5e-20, "HISS": 1.9e-19, "r²SCAN": 1.6e-19}, "its_range_among_the_hybrids_in_decades": 1.6, "in_HSE06": {"coupling_eV_per_u½Å": 0.0069, "coupling_taken_at": "v_In–v_O(+2)", "Sommerfeld_factor_at_300_K": 22.0, "coefficient_at_300_K_cm³_per_s": 5.9e-11, "cross_section_cm²": {"150 K": 3.2e-19, "450 K": 1.2e-17}, "its_activation_energy_near_300_K_eV": 0.1}}, "hole_capture": {"reaction": "v_In–v_O(+2) + h⁺ → v_In–v_O(+3)", "centre": "repulsive", "energy_released_eV": {"HSE06": 0.33, "DD-r²SCAN": 0.9, "HISS": 0.87, "r²SCAN": -0.3}, "barrier_on_the_curves_eV": {"DD-r²SCAN": 0.01, "HISS": 0.02}, "Marcus's_barrier_eV": {"HSE06": 0.11, "DD-r²SCAN": 0.01, "HISS": 0.03, "r²SCAN": 0.34}, "absorbed_light_that_frees_the_carrier_eV": {"HSE06": 1.42, "DD-r²SCAN": 2.06, "HISS": 2.12, "r²SCAN": 0.44}, "doubts_on_the_cross_section": "A point charge overstates the repulsion of so heavy or weakly screened a carrier.", "direct_multiphonon_cross_section_at_300_K_cm²": {"HSE06": "under 1e-24", "DD-r²SCAN": "under 1e-24", "HISS": "under 1e-24", "r²SCAN": "under 1e-24"}, "in_HSE06": {"coupling_eV_per_u½Å": 0.0069, "coupling_taken_at": "v_In–v_O(+3)", "Sommerfeld_factor_at_300_K": 2.3e-10}}, "agreement_between_methods": {"the_level_lies": {"in the gap's lower half": "HSE06, DD-r²SCAN and HISS", "outside the gap": "r²SCAN"}, "the_lower_barrier_on_the_curves_is": {"the hole's": "HSE06, DD-r²SCAN, HISS and r²SCAN"}, "the_electron's_capture_is": {"inverted": "HSE06, DD-r²SCAN, HISS and r²SCAN"}, "the_hole's_capture_is": {"not inverted": "HSE06, DD-r²SCAN, HISS and r²SCAN"}, "range_of_λ_among_the_hybrids_as_percent_of_its_mean": 21}, "atoms_in_HSE06": {"orbital_that_takes_the_carrier": "By Löwdin's projections at x = 0.5 and one k-point, which can make like atoms differ, it has 78% on O5 (mostly p), and 2% on the half of the atoms that is furthest from the defect.", "bonds_and_near_distances_that_change_most_Å_from_+3_to_+2": ["In4–O5 2.264 → 2.096", "In6–O5 2.173 → 2.042", "In5–O5 2.180 → 2.064", "O4–O5 2.949 → 3.040", "In5–O11 2.131 → 2.217", "O4–O3 3.803 → 3.878", "O10–In6 2.174 → 2.235", "In6–O12 2.161 → 2.220", "O5–O2 3.498 → 3.539"], "shortest_distances_between_a_vacancy's_neighbours_Å": ["O–O 1.30 → 1.30 (2.96 in the perfect crystal)", "O–O 2.95 → 3.04 (2.83 in the perfect crystal)", "O–O 3.07 → 3.06 (2.81 in the perfect crystal)", "O–O 3.18 → 3.21 (2.81 in the perfect crystal)", "O–O 3.20 → 3.23 (2.81 in the perfect crystal)", "O–O 3.50 → 3.54 (3.30 in the perfect crystal)"], "columns": "atom | place at x = 0, in Å from the defect's middle | move to x = 1, in Å | moments at x = 0 and 1, in μB | Bader charges likewise", "nearest_atoms": ["O1 | 0.31 -2.13 1.11 | -0.01 -0.01 -0.02 | 0.46 0.46 | -0.40 -0.40", "O2 | 1.27 -2.13 0.23 | -0.01 -0.02 -0.02 | 0.47 0.47 | -0.40 -0.40", "O3 | -0.47 0.80 2.08 | -0.04 0.00 0.00 | 0.01 0.01 | -1.26 -1.26", "O4 | 2.02 0.80 -0.79 | 0.01 0.00 -0.06 | 0.03 0.01 | -1.26 -1.27", "In1 | -1.83 -0.81 -2.34 | -0.01 0.00 -0.01 | 0.00 0.00 | 1.92 1.91", "In2 | 0.59 1.88 -1.86 | 0.01 0.00 -0.01 | 0.00 0.00 | 1.93 1.93", "In3 | -1.76 1.94 0.85 | 0.00 0.00 0.00 | 0.00 0.00 | 1.92 1.92", "O5 | 2.59 0.53 2.09 | -0.05 0.01 0.05 | 0.86 0.00 | -0.73 -1.27", "O6 | -0.33 0.43 -3.15 | 0.00 0.00 -0.01 | 0.00 0.00 | -1.29 -1.29", "O7 | -0.33 3.02 -0.30 | -0.01 0.00 -0.01 | 0.00 0.00 | -1.29 -1.29", "O8 | -2.59 -1.71 -0.65 | -0.01 0.00 -0.01 | 0.00 0.00 | -1.30 -1.30", "In4 | 1.06 1.81 3.16 | 0.07 -0.07 -0.04 | 0.01 0.00 | 1.99 1.98", "In5 | 3.31 1.89 0.55 | -0.03 -0.12 0.11 | 0.01 0.00 | 1.99 1.99", "In6 | 3.37 -0.79 3.63 | -0.02 0.10 -0.08 | 0.01 0.00 | 1.99 1.98", "O9 | 1.90 0.45 4.71 | 0.01 0.01 0.11 | 0.02 0.00 | -1.29 -1.31", "O10 | 2.01 -2.32 4.36 | 0.00 0.02 -0.01 | 0.00 0.00 | -1.30 -1.30", "O11 | 4.33 3.28 -0.70 | -0.04 -0.05 0.03 | 0.00 0.00 | -1.31 -1.31", "O12 | 4.77 -1.94 4.80 | -0.03 0.03 -0.03 | 0.00 0.00 | -1.31 -1.31"]}, "curves_in_HSE06": {"columns": "x | Q in u½Å | the cell's energy in eV above its own minimum, of v_In–v_O(+3) | of v_In–v_O(+2). Brackets mark a point that the curve leaves out, as one charge's electrons are changing their state there or before it, and a dash one that wasn't obtained.", "points": ["-1.95 | -5.64 | 2.588 | –", "-1.41 | -4.09 | 1.390 | –", "-0.91 | -2.64 | 0.593 | (2.683)", "-0.44 | -1.26 | 0.138 | 1.706", "0.00 | 0.00 | 0.000 | 0.866", "0.25 | 0.72 | 0.046 | 0.500", "0.50 | 1.45 | 0.183 | 0.228", "0.75 | 2.17 | 0.403 | 0.059", "1.00 | 2.90 | 0.670 | 0.000", "1.39 | 4.03 | (1.010) | 0.152", "1.77 | 5.12 | – | 0.616", "2.14 | 6.20 | – | 1.418", "2.51 | 7.28 | – | 2.622"]}, "host_crystal": {"primitive_cell_Å": ["5.0785 5.0785 5.0785", "5.0785 -5.0785 -5.0785", "-5.0785 5.0785 -5.0785"], "supercell_matrix": [[-1, 1, 0], [-1, -1, -2], [-1, -2, -1]], "nearest_image_Å": 14.4, "means_over_directions_in_r²SCAN": {"optical_permittivity": 4.31, "static_permittivity": 10.5, "mean_longitudinal_optical_phonon_meV": 70}, "masses_of_one_band_and_valley_in_HSE06": {"electron": {"density_of_states": 0.22, "harmonic_mean": 0.22}, "hole": {"density_of_states": 5.0, "harmonic_mean": 4.4}}}, "notes_on_the_results": {"notes_with_values_in_HSE06_unless_they_name_another_method": ["The search for starts, in HSE06 or r²SCAN, met a state a little under its own lowest v_In–v_O(+3), at this charge or another, in which the host had rearranged further or another defect had formed. That state wasn't taken as a start.", "In r²SCAN the level lies outside the gap, so one of the two charges would give up its carrier to a band.", "With no defect, this host traps two holes in HSE06 as an O–O bond, and this level is little deeper than that, if at all. "]}, "run_times": ["HSE06 relaxation and search for lower electronic states in our DFT code, 3 runs (158 atoms): 29 to 39 s each on one H100.", "HSE06 in our DFT code: both charges' relaxations, the points of both curves, and the searches for lower electronic states (158 atoms): 320 s on one H100.", "HSE06 relaxation of the perfect supercell, and band edges in the primitive cell, in our DFT code (160 atoms): 18 s on one H200.", "HSE06 electron–phonon couplings with the band edges in our DFT code (158 atoms): 317 s on one H100.", "DD-r²SCAN in our DFT code: both charges' relaxations, the points of both curves, and the searches for lower electronic states (158 atoms): 368 s on one H100.", "DD-r²SCAN relaxation of the perfect supercell, and band edges in the primitive cell, in our DFT code (160 atoms): 17 s on one H100.", "HISS in our DFT code: both charges' relaxations, the points of both curves, and the searches for lower electronic states (158 atoms): 425 s on one H100.", "HISS relaxation of the perfect supercell, and band edges in the primitive cell, in our DFT code (160 atoms): 38 s on one H200.", "r²SCAN in our DFT code: both charges' relaxations, the points of both curves, and the searches for lower electronic states (158 atoms): 1,230 s on 32 vCPUs (Intel Xeon 6975P-C).", "r²SCAN relaxation of the perfect supercell, and band edges in the primitive cell, in our DFT code (160 atoms): 28 s on 32 vCPUs (AMD EPYC)."]}